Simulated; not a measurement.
{"formula": "NaNbO3", "space_group": "Pbcm", "property": "an insulator's quasiparticle gap, as photoemission measures it", "method": {"name": "G₀W₀, starting from the crystal as relaxed in r²SCAN", "program": "dft", "settings": {"start": "r²SCAN"}, "as_run": ["G₀W₀ from r²SCAN, by the DFT code, on the structure that r²SCAN relaxed in the DFT code, with the screening's full dependence on frequency and without spin–orbit coupling or phonons."], "by_quantity": ["band gap, least direct gap: G₀W₀ from r²SCAN"], "in_general": "One step of many-body perturbation theory corrects a starting functional's band edges for screened exchange and correlation. Excitons, phonons and spin–orbit coupling, which usually lower absorption edges, are left out. Started from r²SCAN it averaged 0.1 eV above 24 simple solids' measured gaps, and started from HSE06 0.3, scattering by 0.2. From r²SCAN, shallow filled d levels left gaps too narrow, by 1.4 eV in CuCl and 0.5 in ZnO, probably partly because our basis is incomplete. The DFT code calculates the quasiparticle levels. Our own scripts extrapolate them in plane waves and k-points, interpolate the corrections onto the crystal's denser bands, and for heavy atoms may estimate spin–orbit coupling from its effect in r²SCAN."}, "notes": ["G₀W₀ from r²SCAN, by the DFT code, on the structure that r²SCAN relaxed in the DFT code, with the screening's full dependence on frequency and without spin–orbit coupling or phonons."], "structure": {"cell": {"a": 5.503, "b": 5.579, "c": 15.452}, "sites": [["Na", "4c", 0.2582, 0.25, 0], ["Na", "4d", 0.2598, 0.2034, 0.25], ["Nb", "8e", 0.2438, 0.724, 0.1252], ["O", "4c", 0.6827, 0.25, 0], ["O", "4d", 0.1812, 0.7752, 0.25], ["O", "8e", 0.0411, 0.0449, 0.1079], ["O", "8e", 0.4579, 0.0337, 0.6428]], "relaxed_in": "r²SCAN", "starting_structure": "a measured one from the Crystallography Open Database"}, "values": {"band_gap_by_G₀W₀_from_r²SCAN_in_eV": 4.19, "least_direct_gap_by_G₀W₀_from_r²SCAN_in_eV": 4.19, "excess_of_the_least_direct_gap_over_the_band_gap_by_G₀W₀_from_r²SCAN_in_eV": 0}, "notes_on_the_results": {"notes": ["Band gap by G₀W₀: 4.19 eV, direct, at Γ. Other k-points, in another valley or along a flat band, lie so near an edge in energy that whether the gap is direct is too close to tell. Taken at face value, the valence band is 0.01 eV lower at the zone-boundary point k = (0.5, 0.5, 0) than at Γ, and the conduction band is 0.04 eV higher at a point near k = (0.22, 0.2, 0) than at Γ. Here k is in the reciprocal axes of the conventional cell.", "In r²SCAN, G₀W₀'s two edge states lie 2.92 eV apart. With bare exact exchange in place of r²SCAN's exchange and correlation they would lie 13.2 eV apart, so screening takes back 9.0 eV. The quasiparticles' weights Z are 0.74 at the top and 0.79 at the bottom.", "Convergence: 16 k-points, with the screening and the empty bands cut off at 100 eV, give an unconverged 3.94 eV. Extrapolating the mesh, from 4 and 16 points, changes that by 0.00 eV. Extrapolating the basis, by runs with harder PAW files and cutoffs of up to 260 eV on a coarser mesh, and by a remainder that is fitted to higher cutoffs in small cells, changes it by +0.24 eV. The numerical error is about ±0.07 eV, mostly from the basis.", "Spin–orbit coupling changes r²SCAN's gap by under 0.02 eV."], "on_the_method": {"caveats": ["The numerical error is about ±0.07 eV, mostly from the basis."], "uncertainty_of_the_calculation": {"band gap": "0.07 eV"}}}, "run_times": {"this_calculation": ["G₀W₀@r²SCAN quasiparticle energies with their ground state, 3 runs (40 atoms): from 66 s (2 k-points, 1,237 bands, 100 eV screening cutoff) to 99 s (4 k-points, 1,237 bands, 100 eV screening cutoff) on 4 vCPUs, summing to 4.4 min.", "G₀W₀@r²SCAN quasiparticle energies with their ground state, 2 runs (40 atoms): 2.4 min (16 k-points, 1,237 bands, 100 eV screening cutoff) and 3.5 min (2 k-points, 4,677 bands, 260 eV screening cutoff) on 60 vCPUs.", "G₀W₀@r²SCAN quasiparticle energies with their ground state (40 atoms, 2 k-points, 2,443 bands, 165 eV screening cutoff): 47 s on 16 vCPUs (AMD EPYC).", "r²SCAN single point with band energies (40 atoms, 18 k-points, bands at 6 k-points): 18 s on 4 vCPUs (AMD EPYC).", "r²SCAN+SOC single point with band energies (40 atoms, 18 k-points, with a search for the band edges over many further k-points): 35 s on 16 vCPUs (AMD EPYC).", "Together these used 6.5 vCPU-hours."]}}